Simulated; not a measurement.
{"material": "A free film of polar orthorhombic (Pca2₁) HfO2 with (110) faces, 8 layers of cations thick, at its crystal's own lattice, with 1 × (H2O taken up) on each face of the cell", "series": ["A free film of polar orthorhombic (Pca2₁) HfO2 with (110) faces, 8 layers of cations thick, at its crystal's own lattice, with both faces ended alike. What changes is the ending.", "A free film of HfO2 with faces that come from the fluorite cube's {110}, 8 layers of cations thick, at its crystal's own lattice, with 1 × (H2O taken up) on each face of the cell. What changes is the phase and its face.", "A free film of a compound in the phase polar orthorhombic (Pca2₁) with (110) faces, 8 layers of cations thick, at its crystal's own lattice, with 1 × (H2O taken up) on each face of the cell. What changes is the compound.", "A free film of polar orthorhombic (Pca2₁) HfO2 with (110) faces, 8 layers of cations thick, at its crystal's own lattice, with n × (H2O taken up) on each face of the cell. What changes is the number n."], "method": "Plane-wave PAW DFT in VASP 6.6.1, with static nuclei and a 600 eV cutoff, on a neutral periodic film of Hf16O34H4 with 14 Å of vacuum and a dipole correction. It was cut from the crystal's r²SCAN+rVV10 structure (indexed on a cell of 5.225, 5.015 and 5.038 Å at 90.0°, 90.0° and 90.0°), with a face of 5.038 × 7.242 Å at 90.0°. Energies are on a 2×1 k-mesh that is shifted off Γ. Levels are on a 2×2 one with Γ, which can miss a band's edge, and so are HSE06's energies, as differences from r²SCAN+rVV10's. One-shot HSE06 is HSE06's energy and levels on r²SCAN+rVV10's orbitals, without self-consistency. There is no vibrational energy, substrate or electrode. The learned potential PET-MAD, with an electrostatic term of ours, relaxed 620 arrangements of a face on 2 cuts of the crystal, with the inside held, and then 63 whole films. With its steps, r²SCAN+rVV10 relaxed 3 structures, and this is the lowest that keeps the phase. The others ended +0.19 and +0.37 eV from it. No larger cell was searched, and no other phase unless the film fell into it. Every atom was free, with no symmetry. The other functionals' values are single points on that structure and on its crystal's. By our own marks, a film keeps its phase if at most a twentieth of its middle layers' bonds break, as few are new, and as vectors they lie within 0.35 Å of the crystal's on average. A bond that moves by over 1.2 Å counts as broken.", "known_errors": ["r²SCAN+rVV10's adsorption energies of water, with no vibrations, against 10 heats measured on oxides' powders: 39% off on average (our mark is 25%), and 10 are too large in size; the changes between them are 59% off (mark 50%), and 26 of 33 go the right way. This missed our marks.", "r²SCAN+rVV10's adsorption energies of water and ammonia, with no vibrations, against 6 from thermal desorption off single faces of TiO2 and MgO: 24% off on average (our mark is 25%), and 5 are too large in size; the changes between them are 40% off (mark 50%), and 6 of 6 go the right way. This met our marks.", "r²SCAN+rVV10's surface energies with water, against 7 measured on powders: 62% off on average (our mark is 25%), and 0 are too large in size; the changes between them are 92% off (mark 50%), and 13 of 17 go the right way. This missed our marks.", "The crystals' ionisation energies in HSE06, one-shot or self-consistent, against 9 from photoemission on oxides and GaN: 7% off on average (our mark is 10%), and 3 are too large in size; the changes between them are 71% off (mark 50%), and 24 of 27 go the right way. This missed our marks.", "A search with twice the effort, from another seed, found a lower form, by over 0.02 J/m², in 3 of 34 films with an ending or moved ions that keep their phase. The largest gain was 0.09 J/m², or 8% of their mean surface energy.", "The records give the forms so found, but a film with no such start may have missed as much.", "With hydrogen on the faces, the levels depend on which of several nearly tied arrangements is lowest. In 33 of our first 94 watered films with several forms, those within 0.1 eV of each other differed by over 0.5 eV in the vacuum's step, and by up to 1.9 eV, or 30% of an ionisation energy.", "In PBEsol, Quantum ESPRESSO's energies for each area differ from VASP's by 1.1% on average, in 82 of our bare films.", "On average over the 348 of our bare HfO2 films that had both, one-shot HSE06 differs from self-consistent HSE06 by 0.3% in the energy for each area, +0.05 eV (+0.6%) in the ionisation energy and +0.13 eV (+2.5%) in the gap.", "Another code, our DFT code, with its own PAW files, puts the polar, antipolar and tetragonal crystals' r²SCAN+rVV10 energies over the monoclinic's within 2.1 meV per cation of VASP's, and within 3.5%."], "thickness_at_the_crystal's_density_nm": 1.45, "r²SCAN+rVV10_phase": "Of the 78 bonds that its middle has as cut, it has broken 0, and it has made 0 new. As vectors they lie 0.06 Å from the crystal's. The coordination there is 6.8. So it keeps its phase.", "energies": {"about": "The film's energy over that of its crystal and the gases, for the area of its two faces, so it's their mean. The cell takes up 2 H2O, as free molecules at 0 K.", "surface_energy_J_per_m2": {"r²SCAN+rVV10": 1.021, "r²SCAN": 0.821, "PBEsol": 0.755, "LDA": 0.819, "one-shot HSE06": 0.73, "spread_as_percent_of_the_main_value": 29}, "the_compound's_usual_phase": "monoclinic (P2₁/c)", "the_film's_energy_over_that_phase's_crystal_and_the_gases_meV_per_cation": {"r²SCAN+rVV10": 335.5, "r²SCAN": 295.5, "PBEsol": 274.9, "LDA": 281.7, "one-shot HSE06": 279.6}, "its_own_crystal's_part_of_that_meV_per_cation": {"r²SCAN+rVV10": 44.8, "r²SCAN": 61.7, "PBEsol": 60.0, "LDA": 48.6, "one-shot HSE06": 71.9}, "coverage": "2.74 × (H2O taken up) per nm²", "energy_of_the_change_from_the_bare_film_eV": {"for": "each (H2O taken up)", "r²SCAN+rVV10": -2.396, "r²SCAN": -2.28, "PBEsol": -2.111, "LDA": -2.4, "one-shot HSE06": -2.146, "methods_agree_on_the_sign": "yes"}}, "r²SCAN+rVV10_stress": {"about": "The film's stress beyond its crystal's, as the mean of its two faces. It's positive where a face would shrink, and x is along the cell's first axis.", "surface_stress_N_per_m": {"xx": -1.88, "yy": 0.88, "xy": -0.01}}, "r²SCAN+rVV10_polarisation": {"cations'_mean_shift_against_the_anions_along_x_y_and_the_normal_A": {"in_the_crystal": [-0.287, 0.0, 0.0], "in_the_film's_middle": [-0.274, 0.0, 0.0]}, "about_that_shift": "The film's is the crystal's, plus the mean change in each middle cation's offset from the centre of the 8 anions that are its nearest in the unstrained crystal.", "that_shift_in_the_middle_along_the_crystal's_as_percent_of_it": 95}, "levels_eV": {"the_top's_vacuum_over_the_bottom's": {"r²SCAN+rVV10": 0.0, "r²SCAN": 0.0, "PBEsol": 0.0, "LDA": 0.01}, "about_the_edges": "Against the vacuum beside each face. The film's own edges are its last filled and first empty levels, wherever in the film they lie. The crystal's edges are those of the bulk, placed by the mean potential at the middle layers' cations, so they leave out surface states and confinement.", "the_film's_own_edges": {"r²SCAN+rVV10": {"top": {"ionisation_energy": 6.29, "electron_affinity": 1.58}, "bottom": {"ionisation_energy": 6.29, "electron_affinity": 1.59}, "gap": 4.7}, "one-shot HSE06": {"top": {"ionisation_energy": 7.05, "electron_affinity": 1.17}, "bottom": {"ionisation_energy": 7.05, "electron_affinity": 1.17}, "gap": 5.88}}, "the_crystal's_edges": {"r²SCAN+rVV10": {"top": {"ionisation_energy": 6.51, "electron_affinity": 1.5}, "bottom": {"ionisation_energy": 6.51, "electron_affinity": 1.51}, "gap": 5.01}, "one-shot HSE06": {"top": {"ionisation_energy": 7.27, "electron_affinity": 0.99}, "bottom": {"ionisation_energy": 7.27, "electron_affinity": 1.0}, "gap": 6.27}}, "change_in_the_crystal's_ionisation_energy_from_the_bare_film_as_the_faces'_mean": {"r²SCAN+rVV10": 0.27, "one-shot HSE06": 0.28, "methods_agree_on_the_sign": "yes"}}, "r²SCAN+rVV10_structure": {"about": "Coordinations are Hoppe's effective ones, with their weighted bond lengths. An anion's charge is Bader's, with its hydrogens'. A face's anions are those down to 1.2 Å under its outer layer of cations.", "space_group_within_0.05_A": "P2_1", "its_cut_leaves_two_like_faces": true, "the_crystal": {"coordination": 6.8, "bond_A": 2.131, "bader_charge_e": 2.66, "anions": ["4 O on 3 cations at 2.10 Å, -1.32 e", "4 O on 4 cations at 2.17 Å, -1.34 e"]}, "layers_of_cations_from_the_top": {"coordination": [5.9, 6.6, 6.8, 6.8, 6.8, 6.8, 6.6, 5.9], "bond_A": [2.086, 2.125, 2.125, 2.129, 2.129, 2.125, 2.125, 2.086], "bader_charge_e": [2.63, 2.66, 2.66, 2.66, 2.66, 2.66, 2.66, 2.63]}, "spacings_between_them_A": [1.447, 2.118, 1.539, 2.069, 1.538, 2.118, 1.446], "their_changes_from_the_crystal's_percent": [-7.9, 3.4, -2.0, 1.1, -2.0, 3.5, -7.9], "each_face's_anions_and_any_foreign_ones_inside": {"top": ["4 O on 3 cations at 2.09 Å, -1.30 e", "1 OH on 1 cation at 2.00 Å, -0.68 e", "1 OH on 2 cations at 2.18 Å, -0.69 e"], "bottom": ["4 O on 3 cations at 2.09 Å, -1.30 e", "1 OH on 1 cation at 2.00 Å, -0.68 e", "1 OH on 2 cations at 2.18 Å, -0.69 e"]}, "cell_A": [[5.038, 0.0, 0.0], [0.0, 7.242, 0.0], [0.0, 0.0, 31.6]], "fractional_positions": {"H": "0.9331 0.7790 0.7785; 0.0686 0.0417 0.7297; 0.5691 0.2019 0.2704; 0.4314 0.4647 0.2215", "O": "0.8516 0.8422 0.7553; 0.0842 0.1392 0.7086; 0.5005 0.5125 0.7062; 0.9829 0.5075 0.6983; 0.5833 0.0130 0.6859; 0.0931 0.8061 0.6657; 0.4899 0.3018 0.6380; 0.9899 0.2741 0.6376; 0.5849 0.6940 0.6372; 0.4932 0.0043 0.5928; 0.0968 0.6045 0.5919; 0.9942 0.9836 0.5884; 0.6043 0.4864 0.5640; 0.1062 0.2789 0.5503; 0.4923 0.7801 0.5260; 0.6064 0.1551 0.5232; 0.9925 0.7634 0.5220; 0.4927 0.4802 0.4781; 0.1065 0.0885 0.4769; 0.9924 0.4634 0.4742; 0.6066 0.9646 0.4498; 0.1044 0.7572 0.4361; 0.4945 0.2599 0.4117; 0.5970 0.6390 0.4082; 0.9934 0.2393 0.4073; 0.0852 0.5493 0.3629; 0.4906 0.9694 0.3626; 0.9905 0.9418 0.3622; 0.5938 0.4376 0.3343; 0.0836 0.2305 0.3142; 0.4834 0.7361 0.3017; 0.0009 0.7313 0.2940; 0.5846 0.1045 0.2915; 0.3506 0.4016 0.2448", "Hf": "0.7465 0.7426 0.6986; 0.7380 0.2862 0.6901; 0.2459 0.5347 0.6507; 0.2494 0.0448 0.6464; 0.7443 0.2367 0.5830; 0.7429 0.7546 0.5800; 0.2426 0.0099 0.5348; 0.2416 0.5288 0.5309; 0.7418 0.7147 0.4693; 0.7426 0.2336 0.4654; 0.2432 0.4890 0.4201; 0.2446 0.0068 0.4172; 0.7500 0.1989 0.3538; 0.7462 0.7089 0.3494; 0.2386 0.9574 0.3101; 0.2468 0.5010 0.3016"}}, "run_times": ["a crystal's r²SCAN+rVV10 relaxation in VASP, with steps from PET-MAD (12 atoms): 430 s on 8 vCPUs (AMD EPYC).", "a search of the faces with the learned potential PET-MAD, 7 runs (48 to 54 atoms): 126 to 441 s each on 16 vCPUs (AMD EPYC, Intel Xeon).", "a film's r²SCAN+rVV10 relaxation in VASP, with steps from PET-MAD, 4 runs (48 to 54 atoms): 416 to 822 s each on 16 vCPUs (AMD EPYC, Intel Xeon).", "relaxations with the learned potential PET-MAD, 6 runs (48 to 54 atoms): 25 to 71 s each on 8 vCPUs (AMD EPYC, Intel Xeon).", "a film's single points in VASP, in r²SCAN+rVV10, r²SCAN, PBEsol and the LDA, with Bader's charges by critic2, 2 runs (48 to 54 atoms): 598 to 1,071 s each on 16 vCPUs (AMD EPYC).", "a film's one-shot HSE06 single point in VASP, after one in r²SCAN+rVV10, 2 runs (48 to 54 atoms): 619 to 874 s each on 16 vCPUs (AMD EPYC).", "a crystal's single points in VASP, in r²SCAN+rVV10, r²SCAN, PBEsol and the LDA, with Bader's charges by critic2, 2 runs (12 atoms): 138 to 257 s each on 8 vCPUs (AMD EPYC, Intel Xeon).", "a crystal's one-shot HSE06 single point in VASP, after one in r²SCAN+rVV10, 3 runs (12 atoms): 124 to 135 s each on 8 vCPUs (AMD EPYC, Intel Xeon).", "a crystal's r²SCAN+rVV10 relaxation in VASP, with steps from PET-MAD (12 atoms): 473 s on 16 vCPUs (AMD EPYC).", "a crystal's single points in VASP, in r²SCAN+rVV10, r²SCAN, PBEsol and the LDA, with Bader's charges by critic2 (12 atoms): 176 s on 16 vCPUs (AMD EPYC).", "a film's HSE06 single point in VASP, after one in r²SCAN+rVV10 (48 atoms): 3,309 s on 32 vCPUs (Intel Xeon).", "a crystal's HSE06 single point in VASP, after one in r²SCAN+rVV10 (12 atoms): 1,012 s on 32 vCPUs (AMD EPYC).", "a molecule's r²SCAN+rVV10 relaxation in VASP, and its single points in the other functionals (3 atoms): 457 s on 16 vCPUs (AMD EPYC)."]}